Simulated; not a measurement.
{"formula": "Li2PaWO6", "space_group": "P-1", "property": "magnetic ground state among collinear orders", "method": {"name": "r²SCAN", "program": "dft", "known_error": "On oxides and halides that come out as metals without a U in our tests, it told rightly whether a magnet has a net moment or is an antiferromagnet in 25 of 44, and gave moments to 32 of 38 that have no magnetic order. Its competing phases and elements may have used any of our builds. Put on one zero, their energies agreed within 0.13 meV per atom in nine of ten, but about one magnetic run in fifty ended in another state."}, "notes": ["The moments are spins alone, and a site's is that within a sphere whose radius is about 0.4 of its atom's shortest bond. That holds only a third to three quarters of a 4d or 5d ion's spin.", "The values with spin–orbit coupling rest on a further run, with no atom moved and the spins started along c. All the others leave it out.", "The polarisation is averaged over about 0.1 eV.", "Few compounds of Pa have been made, so a missing competing phase is likelier than usual.", "Without a U, r²SCAN can turn an insulating oxide or halide with moments into a metal.", "The magnetic orders were compared without spin–orbit coupling, which is strong on W, and can change which is lowest.", "r²SCAN can give a metal moments that are too large, or that the real one lacks, and can choose the wrong order."], "caution": "Some of these results are doubtful; see the notes after them.", "structure": {"cell": {"a": 5.155, "b": 5.185, "c": 5.842, "alpha": 64.39, "beta": 63.99, "gamma": 60.32}, "sites": [["Li", "2i", 0.2102, 0.197, 0.3852], ["Pa", "1a", 0, 0, 0], ["W", "1h", 0.5, 0.5, 0.5], ["O", "2i", 0.1232, 0.7597, 0.7217], ["O", "2i", 0.2616, 0.5902, 0.2812], ["O", "2i", 0.3924, 0.1297, 0.7259]], "relaxed_in": "r²SCAN", "starting_structure": "a calculated one from the Alexandria database"}, "values": {"magnetic_order": "ferromagnetic", "kind_of_order_is_decided_in_this_method": true, "net_moment_μB_per_formula_unit": 1.0, "magnetisation_T": 0.099, "site_moments_μB": {"Pa": 0.15, "W": 0.36}, "spin_polarisation_at_fermi_level_percent": 100, "whole_band_gap_of_the_insulating_spin_eV": 3.61, "with_spin_orbit": {"sizes_of_spin_moments_μB": {"W": 0.35}, "net_spin_moment_μB_per_formula_unit": 0.94}, "without_it_on_the_same_k_points": {"sizes_of_spin_moments_μB": {"W": 0.36}, "net_spin_moment_μB_per_formula_unit": 1.0}, "list_of_orders": [{"order": "parallel spins", "energy_meV_per_magnetic_atom": 0}, {"order": "spins opposed in all of the W–W pairs at 5.16 Å, half at 5.19 Å, half at 5.85 Å and all at 5.90 Å", "energy_meV_per_magnetic_atom": 6.0}, {"order": "spins opposed in none of the W–W pairs at 5.16 Å, all at 5.19 Å, all at 5.85 Å and none at 5.90 Å", "energy_meV_per_magnetic_atom": 7.1}, {"order": "spins opposed in none of the W–W pairs at 5.16 Å, all at 5.19 Å, none at 5.85 Å and all at 5.90 Å", "energy_meV_per_magnetic_atom": 7.8}]}, "ground_state": {"method": "r²SCAN", "program": "dft", "energy_above_hull_meV_per_atom": 103}, "notes_on_the_results": {"notes": ["By their coarse meshes of k-points, the list's energies can be several meV off.", "This is the lowest state found from ten collinear starts. The list's distances and energies, per W, are from rougher runs with fewer k-points, on the structure relaxed from parallel spins. With the two compared states relaxed and with the full k-points, the best other state lies 5.6 meV per W higher. The list leaves out further states, from +9.6 up.", "It is a half-metal, with its gap in the minority spin."]}}